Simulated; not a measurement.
{"formula": "MgSe", "space_group": "R3m", "property": "electric field gradients and quadrupole couplings", "method": {"name": "r²SCAN+rVV10", "program": "dft", "known_error": "In our tests on 74 crystals, 83 quadrupole couplings of various elements lay typically 10% from the measured ones, and within 25% four times in five, though small ones can be far off."}, "notes": ["The gradients are for atoms at rest. Vzz is the tensor's principal value of largest size. A coupling is the size of eQVzz/h, for the isotope's tabulated quadrupole moment Q (Stone, IAEA, INDC(NDS)-0833, 2021). A site's number counts its element's sites in the structure's order.", "The remaining notes are on the crystal's structure and ground state.", "The gap in r²SCAN+rVV10 is typically 20 to 30% too narrow, by our tests."], "values": {"sites": {"Mg1": {"Vzz_1e21_V_per_m2": 0.023, "asymmetry": 0.0, "Vzz_axis": "along c (towards a neighbouring Se)", "isotope": "25Mg", "quadrupole_coupling_size_MHz": 0.113, "highest_NQR_line_MHz": 0.034}, "Mg2": {"Vzz_1e21_V_per_m2": 0.118, "asymmetry": 0.0, "Vzz_axis": "along c (towards a neighbouring Se)", "isotope": "25Mg", "quadrupole_coupling_size_MHz": 0.567, "highest_NQR_line_MHz": 0.17}, "Mg3": {"Vzz_1e21_V_per_m2": 0.048, "asymmetry": 0.0, "Vzz_axis": "along c (towards a neighbouring Se)", "isotope": "25Mg", "quadrupole_coupling_size_MHz": 0.231, "highest_NQR_line_MHz": 0.069}, "Se1": {"Vzz_1e21_V_per_m2": 0.085, "asymmetry": 0.0}, "Se2": {"Vzz_1e21_V_per_m2": -0.02, "asymmetry": 0.0}, "Se3": {"Vzz_1e21_V_per_m2": -0.26, "asymmetry": 0.0}}}, "structure": {"cell": {"a": 4.202, "c": 30.66}, "sites": [["Mg", "3a", 0, 0, 0], ["Mg", "3a", 0, 0, 0.2218], ["Mg", "3a", 0, 0, 0.4443], ["Se", "3a", 0, 0, 0.0838], ["Se", "3a", 0, 0, 0.3058], ["Se", "3a", 0, 0, 0.5281]], "relaxed_in": "r²SCAN+rVV10", "starting_structure": "a calculated one from the Alexandria database"}, "ground_state": {"method": "r²SCAN+rVV10", "program": "dft", "energy_above_hull_meV_per_atom": 20, "magnetic_order": "none"}, "notes_on_the_results": {"notes": ["The remaining notes are on the crystal's structure and ground state.", "The crystal lies 20 meV per atom above another structure of this formula, a measured one (COD 9008673) in space group Fm-3m."]}, "run_times": {"this_property": ["r²SCAN+rVV10 single point with electric field gradients (6 atoms, 338 k-points): 15 s on 4 vCPUs (AMD EPYC)."]}}